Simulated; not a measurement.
{"formula": "C6H8O4", "space_group": "P1", "property": "spin–orbit splittings at the band edges", "method": {"name": "r²SCAN with spin–orbit coupling", "program": "dft", "known_error": "In our tests on 11 semiconductors with no atom heavier than tellurium, r²SCAN's split-off energies were typically 5% under the measured ones (in Carrier and Wei, arXiv:cond-mat/0403409), while its gaps are usually too narrow, and its spin splittings have had only one test against measurement (Sakano et al., arXiv:1205.3005)."}, "notes": ["The bands, and so the gap, were made self-consistent with spin–orbit coupling, with no atom moved.", "Coordinates of k are in the reciprocal axes of the conventional cell.", "The remaining notes are on the crystal's structure and ground state.", "In a crystal of molecules, the gap in r²SCAN+rVV10 was typically 35 to 45% narrower than by G₀W₀ in our tests."], "values": {"r²SCAN_gap_without_the_coupling_eV": 3.48, "r²SCAN_gap_with_the_coupling_eV": 3.48, "valence_top_at": "zone-boundary point k = (0.5, 0, 0.5)", "conduction_bottom_at": "Γ", "valence_spin_splitting_meV": 0, "valence_spin_splitting_coefficient_α_eV_Å": "under 0.05", "conduction_spin_splitting_meV": 0, "conduction_spin_splitting_coefficient_α_eV_Å": "under 0.05"}, "structure": {"cell": {"a": 4.378, "b": 4.568, "c": 8.14, "alpha": 76.91, "beta": 76.28, "gamma": 83.24}, "sites": [["C", "1a", 0, 0, 0], ["C", "1a", 0.0296, 0.6676, 0.5794], ["C", "1a", 0.1025, 0.7516, 0.1395], ["C", "1a", 0.1661, 0.8727, 0.2879], ["C", "1a", 0.2355, 0.6337, 0.4338], ["C", "1a", 0.8161, 0.9296, 0.5378], ["H", "1a", 0.3434, 0.4577, 0.0101], ["H", "1a", 0.3563, 1.0268, 0.2362], ["H", "1a", 0.3926, 0.1144, 0.8319], ["H", "1a", 0.426, 0.4615, 0.4195], ["H", "1a", 0.7923, 0.131, 0.056], ["H", "1a", 0.9122, 0.5972, 0.1916], ["H", "1a", 0.9359, 0.8963, 0.9052], ["H", "1a", 1.0174, 0.5326, 0.708], ["O", "1a", 0.2377, 0.2045, 0.9173], ["O", "1a", 0.3907, 0.5993, 0.0741], ["O", "1a", 0.599, 0.0491, 0.6287], ["O", "1a", 0.8924, 0.0432, 0.3643]], "relaxed_in": "r²SCAN+rVV10", "starting_structure": "a measured one from the Crystallography Open Database"}, "ground_state": {"method": "r²SCAN+rVV10", "program": "dft", "energy_above_hull_meV_per_atom": 238, "magnetic_order": "none"}, "notes_on_the_results": {"notes": ["Without the coupling, neither edge is a threefold level that lies clear of the other bands, so no split-off energy is given.", "Spins at the valence edge: the band's two branches lie within 1 meV of each other. Near the zone-boundary point k = (0.5, 0, 0.5) they have no splitting that is linear in k, or one with a coefficient under 0.05 eV Å. The fit gives about 0.006, which is too small to be resolved here.", "Spins at the conduction edge: the band's two branches lie within 1 meV of each other. Near Γ they have no splitting that is linear in k, or one with a coefficient under 0.05 eV Å.", "The remaining notes are on the crystal's structure and ground state.", "Its volume ends 7% smaller than in the measured structure from which it began. The calculation leaves out thermal and zero-point expansion.", "Another structure of this formula, a measured one (COD 2016736) in space group P2_1/c, made of separate C₆H₈O₄ molecules whose atoms are bonded differently, lies 70 meV per atom below the crystal."]}, "run_times": {"this_property": ["r²SCAN single point (18 atoms, 80 k-points): 13 s on 4 vCPUs (Intel Xeon).", "r²SCAN single point (18 atoms, 280 k-points): 15 s on 16 vCPUs (Intel Xeon).", "r²SCAN single point with band energies (18 atoms, 80 k-points, bands at 197 k-points): 22 s on 16 vCPUs (Intel Xeon).", "r²SCAN single point with band energies (18 atoms, 80 k-points, bands at 21 k-points): 19 s on 4 vCPUs (Intel Xeon).", "r²SCAN+SOC single point with band energies (18 atoms, 80 k-points, with a search for the band edges over many further k-points): 36 s on 16 vCPUs (Intel Xeon).", "Together these used 22 vCPU-minutes."]}}